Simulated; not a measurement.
{"formula": "Zr4InN", "space_group": "P2/m", "property": "orbital make-up of the electronic states", "method": {"name": "r²SCAN, with Löwdin's projections of the states", "program": "our DFT code", "known_error": "In our tests on 61 crystals, our DFT code and VASP agreed within 0.05 eV on a centre and 1 point on a share nine times in ten, but another choice of orbitals often changes a share by 10 to 60% of itself, and typically moves a centre by 0.1 eV, or by 0.3 for an early metal's d and 0.7 for a metal's p."}, "notes": ["Our DFT code projects the states on free atoms' orbitals, made orthogonal by Löwdin's method, and our own script averages over energy, so counts and shares are approximate.", "A shell's centre is the mean energy of the middle 80% of its filled states, over all its element's atoms, and its marks are the means around their 10% and 90% points. Its count includes its share of the bonds, so a formally empty shell has one too.", "What a shell has below the lowest energy that is counted, as in the 2s bands of N, O and F, is left out, so its count can be short.", "Energies are from the Fermi level, and states are counted down to −12 eV, or −17 for In 5s. A shell may have gaps between its marks, so its centre is a mean and needn't be a level. Weight in a distant band can pull a mark far out, and the centre too.", "Densities of states are of both spins, and are converged to about 5%, except beside narrow peaks and in dips. Those at the Fermi level are averaged over about 0.1 eV, so beside a steep edge they take in its tail.", "The rest of the states lies in shells that aren't named, such as most elements' outer s, or in no orbital, as between the atoms. Most metals' empty p shells aren't projected on, so their neighbours' counts and shares take in part of that weight.", "These states are calculated without spin–orbit coupling, which would split In 5p."], "structure": {"cell": {"a": 5.48, "b": 3.281, "c": 13.219, "beta": 98.47}, "sites": [["Zr", "1a", 0, 0, 0], ["Zr", "1e", 0.5, 0.5, 0], ["Zr", "2m", 0.1419, 0, 0.4011], ["Zr", "2m", 0.4487, 0, 0.2124], ["Zr", "2n", 0.0712, 0.5, 0.8059], ["In", "2n", 0.3461, 0.5, 0.6002], ["N", "2m", 0.29, 0, 0.8992]], "relaxed_in": "r²SCAN", "starting_structure": "a calculated one from the Alexandria database"}, "values": {"filled_shells": {"Zr 4d": {"electrons_per_atom": 2.9, "centre_eV": -1.66, "lower_mark_eV": -5.0, "upper_mark_eV": -0.3}, "In 5s": {"electrons_per_atom": 1.1, "centre_eV": -5.9, "lower_mark_eV": -7.6, "upper_mark_eV": -2.7}, "In 5p": {"electrons_per_atom": 2.3, "centre_eV": -2.36, "lower_mark_eV": -5.4, "upper_mark_eV": -0.7}, "N 2p": {"electrons_per_atom": 4.1, "centre_eV": -4.86, "lower_mark_eV": -5.8, "upper_mark_eV": -3.2}}, "states_at_the_fermi_level_per_eV_per_atom": 0.56, "mean_states_per_eV_per_atom_in_ranges_from_the_fermi_level": {"−1.5 to 0 eV": 0.91, "−0.3 to 0 eV": 0.69, "0 to 0.3 eV": 0.58, "0 to 1.5 eV": 0.67}, "shares_at_the_fermi_level_percent": {"Zr 4d": 83, "In 5p": 6, "N 2p": 2, "In 5s": 1, "the rest": 8}, "states_at_the_fermi_level_per_eV_per_atom_of_its_element": {"Zr 4d": 0.7, "In 5s": 0.018, "In 5p": 0.2, "N 2p": 0.067}}, "ground_state": {"method": "r²SCAN", "program": "our DFT code", "energy_above_hull_meV_per_atom": 89, "magnetic_order": "none"}, "notes_on_the_results": {"notes": ["Within 1.5 eV of the Fermi level the density of states, per eV and atom and averaged over about 0.1 eV, is highest (1.05) at −1.20 eV. Within 1.5 eV of the Fermi level it is lowest (0.54) at +0.60 eV."]}, "run_times": {"this_property": ["Our DFT code, r²SCAN single point with density of states (12 atoms, 231 k-points, 1,200-point k-mesh for the density of states): 62 s on 16 vCPUs (AMD EPYC)."]}}